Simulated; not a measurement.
{"material": "amorphous SiO₂/largely crystalline HfO₂ with an oxide layer of 50% Po and 50% Th", "family": "dipole layers between amorphous silica and largely crystalline hafnia", "design": {"dopant": "Th", "codopant": "Po", "share": 50}, "added_cations_1e14_per_cm2": {"Po": 3.63, "Th": 3.63}, "method": "Learned potentials made this structure. NEP89 quenched the two films, and PET-MAD relaxed them, and then, with every mass set to 25 u, melted the middle of the stack at 5000 K, held it at 3200 K for 4.5 ps, cooled it to 1400 K in 9 ps and then to 100 K, and relaxed it. r²SCAN at 500 eV (PAW, Γ point, dipole correction) then relaxed it for up to 12 steps, towards 0.12 eV/Å. Atoms tagged 0 stayed where the potentials put them, and those tagged 2 moved as one body. The undoped stacks' and crystalline oxides' values were calculated beforehand in the DFT code, with the same PAW files. A threshold shift is the vacuum step of a blank, which is the same stack with a layer of HfO₂, less this stack's.", "check_against_measurements": "This method missed its check: for six elements, differences between mean shifts were 0.32 V off, where 0.25 was allowed and predicting no change gives 0.44. That supports a large change's direction, and not its size. The other quantities are unchecked. No measured shift was compared for Po. No measured shift was compared for Th.", "limits": "There is no silicon channel, gate metal or fixed charge, and the layer was put at the interface by hand. The potentials have no explicit long-range electrostatics. PET-MAD's energies favour large dipoles more than r²SCAN's do, so it probably exaggerates differences between layers. The slab's free faces can set its gap. The melt's height is fixed by an assumed volume for each oxide, which the added thickness mostly repeats.", "note": "This is one small glass. Its step scatters from glass to glass by 0.6 to 1.2 V, depending on the layer, so only the mean of many is a prediction. A state's shares are as the DFT code divides it among the atoms, and another division would give other shares.", "zero_of_the_shifts": "The blank only adds HfO₂ to HfO₂, which should shift nothing, yet its vacuum step lies 0.26 ± 0.05 V from that of the stack with no layer, for an unknown cause. So the zero of these shifts is unsure by about that much, and those from the blank were mostly more negative than the measured ones.", "threshold_shift_of_all_cells_V": {"mean": -0.834, "standard_error": 0.07, "cells": 127, "mean_from_the_stack_with_no_layer": -0.569}, "r2SCAN": {"vacuum_step_hafnia_less_silica_eV": -1.965, "slab_gap_eV": 2.89, "highest_filled_state_shares": {"O": 0.93, "Si": 0.03, "Hf": 0.0, "Po": 0.0, "Th": 0.04}, "lowest_empty_state_shares": {"O": 0.45, "Si": 0.03, "Hf": 0.01, "Po": 0.49, "Th": 0.02}, "threshold_shift_V": 0.321, "largest_force_left_eV_per_angstrom": 0.108, "dopants": {"Po": {"effective_coordination_number": 3.65, "oxygen_bond_angstrom": 2.099, "share_of_its_oxygens_on_Si": 0.27, "share_of_its_oxygens_on_Hf": 0.67}, "Th": {"effective_coordination_number": 6.3, "oxygen_bond_angstrom": 2.384, "share_of_its_oxygens_on_Si": 0.56, "share_of_its_oxygens_on_Hf": 0.52}}, "Si_O_Si_bridges": 39, "oxygens_on_one_Si": 18, "O_O_bonds": 0}, "structure_from_the_learned_potentials": {"cell_angstrom": [10.5, 10.5, 29.0], "elements": "O Si Si O O Si Si O O Si O O Si O O O O O Si O O O O O O O O O Si O O Si O O O Si Si O O O Si O O O Si O O Si O O Si Si Si O Si O O O O Si O O Si Si Si O Si Si O O O O O O Hf O Hf Hf O O O O Hf Hf O Hf O O O O O O Hf Hf O O Hf Hf O O Hf O O Hf Hf O O O O Hf Hf O O Hf O O Hf O O O O O Hf O O Hf O Hf O Hf O O O O Hf O O O Hf O O O O Hf O O O Po Th Th O Th O O Po O O O O Po O O O O O O Th Po", "tags": "011101000001011010001111010101010000000011110111101000111001010111011001112211222121221112221211221122122221111211211122121212111222221211221121111111111111111111111111", "positions_angstrom": [[0.079, 10.281, 7.441], [9.307, 0.896, 11.326], [8.674, 3.82, 11.099], [1.353, 3.685, 9.601], [1.404, 2.57, 7.237], [6.909, 3.658, 8.831], [5.028, 10.358, 6.805], [2.867, 2.865, 5.127], [10.083, 4.404, 7.46], [9.795, 4.608, 5.849], [2.537, 8.238, 8.209], [8.602, 2.313, 11.734], [1.362, 2.436, 5.615], [4.864, 0.052, 16.271], [6.385, 1.048, 14.557], [9.0, 10.304, 5.281], [4.403, 9.694, 13.244], [5.268, 10.115, 8.384], [1.043, 3.939, 8.037], [8.203, 4.44, 5.498], [8.599, 9.203, 8.992], [5.284, 2.492, 12.583], [1.323, 6.369, 9.785], [0.473, 8.615, 10.094], [4.459, 1.349, 6.501], [8.378, 10.069, 11.472], [0.972, 0.906, 5.225], [3.993, 8.822, 10.627], [0.024, 10.211, 5.803], [3.763, 5.163, 9.512], [4.045, 9.175, 6.272], [4.985, 2.254, 10.999], [6.815, 3.069, 7.281], [0.403, 8.743, 5.282], [2.076, 5.134, 7.642], [9.358, 0.05, 8.493], [3.682, 5.298, 7.864], [0.218, 3.483, 5.088], [10.279, 6.094, 5.399], [7.656, 1.917, 5.162], [3.439, 8.982, 12.167], [6.922, 6.194, 14.629], [7.329, 4.568, 11.801], [2.289, 4.946, 11.793], [0.621, 7.326, 6.022], [6.45, 5.239, 9.064], [9.88, 4.707, 11.627], [5.135, 9.774, 9.964], [5.026, 0.65, 10.777], [2.228, 7.192, 5.811], [8.03, 8.842, 10.458], [4.264, 2.882, 5.973], [7.805, 0.562, 6.027], [8.265, 0.832, 7.572], [2.68, 4.23, 10.405], [5.992, 2.794, 9.842], [8.405, 3.653, 9.501], [6.435, 10.212, 6.022], [4.238, 3.925, 7.23], [7.004, 7.378, 15.75], [4.31, 6.599, 7.11], [8.293, 7.31, 11.002], [3.308, 7.849, 6.82], [0.9, 10.066, 12.955], [1.131, 7.729, 8.916], [9.768, 0.964, 9.765], [7.058, 3.302, 5.71], [6.482, 10.457, 15.773], [2.895, 7.514, 12.654], [5.545, 3.432, 5.093], [0.199, 7.421, 7.606], [6.41, 8.826, 10.315], [9.862, 5.513, 18.243], [3.467, 5.914, 15.545], [4.192, 3.72, 22.386], [0.31, 3.723, 23.86], [5.807, 8.892, 19.81], [3.478, 0.199, 18.101], [5.607, 5.475, 21.903], [3.077, 5.47, 22.098], [2.752, 0.218, 23.908], [1.711, 3.58, 19.202], [6.855, 1.969, 23.486], [0.775, 5.397, 19.711], [8.329, 5.47, 22.098], [6.856, 8.968, 23.486], [2.183, 8.315, 16.626], [9.72, 0.203, 20.184], [6.876, 7.176, 20.067], [8.001, 7.218, 23.91], [5.56, 3.723, 23.858], [5.604, 1.973, 21.901], [3.833, 7.127, 17.21], [1.606, 8.967, 23.488], [1.918, 5.973, 17.815], [9.817, 3.681, 20.216], [1.606, 5.469, 23.489], [4.193, 7.22, 22.387], [4.78, 3.29, 15.404], [9.645, 7.286, 20.285], [1.606, 1.969, 23.486], [0.31, 0.222, 23.86], [4.327, 5.357, 18.151], [9.443, 3.72, 22.386], [9.442, 7.221, 22.386], [0.31, 7.224, 23.862], [0.355, 1.974, 21.903], [7.286, 2.434, 18.866], [6.736, 0.288, 20.084], [8.36, 7.097, 18.676], [5.549, 5.592, 19.781], [3.078, 8.969, 22.098], [10.166, 1.981, 15.178], [8.54, 3.788, 17.929], [8.002, 0.218, 23.909], [8.364, 7.118, 16.61], [8.181, 0.476, 18.734], [7.583, 9.008, 18.624], [2.751, 7.216, 23.911], [3.078, 1.971, 22.097], [10.289, 8.294, 18.03], [8.328, 8.97, 22.098], [3.169, 5.686, 13.52], [2.752, 3.719, 23.912], [1.691, 7.201, 20.022], [9.442, 0.22, 22.385], [4.268, 2.04, 18.199], [5.52, 1.971, 19.792], [0.75, 4.322, 16.181], [4.191, 0.22, 22.385], [5.56, 0.224, 23.859], [0.357, 5.474, 21.904], [8.328, 1.971, 22.096], [5.559, 7.223, 23.862], [0.653, 8.801, 19.819], [0.356, 8.973, 21.902], [2.296, 1.349, 16.64], [4.275, 0.267, 20.126], [6.857, 5.469, 23.488], [5.607, 8.973, 21.903], [4.458, 7.222, 20.304], [4.751, 3.761, 20.325], [8.002, 3.719, 23.911], [0.493, 2.026, 19.748], [3.516, 2.861, 10.719], [1.648, 0.112, 19.103], [2.494, 3.52, 14.265], [6.24, 6.114, 10.996], [4.169, 1.169, 14.236], [3.027, 3.854, 16.924], [1.035, 5.901, 13.909], [0.369, 6.85, 11.707], [1.576, 0.087, 14.392], [0.006, 0.793, 12.393], [0.487, 0.501, 16.124], [4.364, 8.892, 18.312], [7.92, 3.801, 16.097], [7.573, 0.487, 16.841], [0.145, 8.676, 13.103], [0.474, 3.859, 14.238], [6.928, 8.958, 15.266], [5.007, 5.404, 12.715], [5.738, 7.216, 16.757], [7.302, 5.178, 18.703], [9.8, 1.913, 18.119], [2.204, 10.03, 12.012], [6.564, 3.996, 14.329], [0.577, 6.948, 16.568]]}, "structure_after_r2SCAN": {"cell_angstrom": [10.5, 10.5, 29.0], "elements": "O Si Si O O Si Si O O Si O O Si O O O O O Si O O O O O O O O O Si O O Si O O O Si Si O O O Si O O O Si O O Si O O Si Si Si O Si O O O O Si O O Si Si Si O Si Si O O O O O O Hf O Hf Hf O O O O Hf Hf O Hf O O O O O O Hf Hf O O Hf Hf O O Hf O O Hf Hf O O O O Hf Hf O O Hf O O Hf O O O O O Hf O O Hf O Hf O Hf O O O O Hf O O O Hf O O O O Hf O O O Po Th Th O Th O O Po O O O O Po O O O O O O Th Po", "tags": "011101000001011010001111010101010000000011110111101000111001010111011001112211222121221112221211221122122221111211211122121212111222221211221121111111111111111111111111", "positions_angstrom": [[0.079, 10.281, 7.441], [9.488, 0.909, 11.292], [8.798, 3.797, 11.017], [1.328, 3.638, 9.586], [1.404, 2.57, 7.237], [6.952, 3.614, 8.814], [5.028, 10.358, 6.805], [2.867, 2.865, 5.127], [10.083, 4.404, 7.46], [9.795, 4.608, 5.849], [2.537, 8.238, 8.209], [8.803, 2.329, 11.76], [1.362, 2.436, 5.615], [5.385, -0.059, 15.877], [6.757, 0.896, 14.052], [9.0, 10.304, 5.281], [4.578, 9.35, 13.064], [5.268, 10.115, 8.384], [1.043, 3.939, 8.037], [8.203, 4.44, 5.498], [8.648, 9.206, 9.015], [5.385, 2.474, 12.385], [1.344, 6.371, 9.796], [0.468, 8.603, 10.097], [4.459, 1.349, 6.501], [8.568, 10.096, 11.524], [0.972, 0.906, 5.225], [4.19, 8.546, 10.47], [0.024, 10.211, 5.803], [3.756, 5.13, 9.505], [4.045, 9.175, 6.272], [5.005, 2.165, 10.841], [6.815, 3.069, 7.281], [0.403, 8.743, 5.282], [2.076, 5.134, 7.642], [9.358, 0.05, 8.493], [3.682, 5.298, 7.864], [0.218, 3.483, 5.088], [10.279, 6.094, 5.399], [7.656, 1.917, 5.162], [3.574, 8.721, 11.982], [7.18, 6.085, 14.124], [7.424, 4.503, 11.668], [2.261, 4.738, 11.754], [0.621, 7.326, 6.022], [6.461, 5.169, 9.095], [9.954, 4.73, 11.556], [5.219, 9.693, 9.934], [4.94, 0.54, 10.785], [2.228, 7.192, 5.811], [8.171, 8.874, 10.522], [4.264, 2.882, 5.973], [7.805, 0.562, 6.027], [8.265, 0.832, 7.572], [2.693, 4.139, 10.337], [6.068, 2.624, 9.73], [8.465, 3.585, 9.448], [6.435, 10.212, 6.022], [4.238, 3.925, 7.23], [7.361, 7.24, 15.258], [4.31, 6.599, 7.11], [8.456, 7.363, 11.071], [3.308, 7.849, 6.82], [1.182, 10.04, 12.741], [1.136, 7.723, 8.913], [9.799, 1.01, 9.71], [7.058, 3.302, 5.71], [6.969, 10.316, 15.258], [2.929, 7.309, 12.454], [5.545, 3.432, 5.093], [0.199, 7.421, 7.606], [6.559, 8.909, 10.384], [10.325, 5.525, 17.754], [3.913, 5.784, 15.212], [4.747, 3.608, 21.832], [0.865, 3.611, 23.306], [6.325, 8.778, 19.272], [4.012, 0.119, 17.666], [6.163, 5.363, 21.349], [3.633, 5.358, 21.544], [3.307, 0.107, 23.354], [2.221, 3.507, 18.744], [7.411, 1.858, 22.932], [1.253, 5.403, 19.175], [8.884, 5.359, 21.544], [7.412, 8.857, 22.932], [2.646, 8.232, 16.163], [10.236, 0.088, 19.661], [7.425, 7.06, 19.55], [8.556, 7.107, 23.356], [6.116, 3.611, 23.304], [6.16, 1.861, 21.346], [4.256, 7.015, 16.868], [2.162, 8.856, 22.934], [2.295, 5.845, 17.243], [10.301, 3.547, 19.627], [2.162, 5.357, 22.934], [4.748, 7.109, 21.833], [5.085, 3.06, 15.081], [10.206, 7.149, 19.734], [2.162, 1.858, 22.932], [0.866, 0.111, 23.305], [4.759, 5.224, 17.726], [9.999, 3.608, 21.832], [9.998, 7.11, 21.832], [0.865, 7.113, 23.308], [0.911, 1.862, 21.348], [7.894, 2.286, 18.236], [7.3, 0.175, 19.536], [8.84, 7.008, 18.119], [6.132, 5.454, 19.227], [3.634, 8.857, 21.544], [10.501, 1.684, 14.705], [9.217, 3.702, 17.32], [8.557, 0.107, 23.355], [8.773, 7.005, 16.046], [8.718, 0.32, 18.161], [8.001, 8.892, 18.042], [3.306, 7.105, 23.356], [3.633, 1.86, 21.543], [10.674, 8.39, 17.522], [8.883, 8.859, 21.544], [3.293, 5.497, 13.328], [3.308, 3.608, 23.358], [2.245, 7.17, 19.368], [9.997, 0.109, 21.831], [4.802, 1.956, 17.738], [6.147, 1.878, 19.236], [0.737, 3.877, 16.121], [4.747, 0.109, 21.831], [6.115, 0.113, 23.305], [0.913, 5.363, 21.35], [8.884, 1.86, 21.542], [6.115, 7.112, 23.307], [1.148, 8.757, 19.268], [0.912, 8.862, 21.348], [2.76, 1.248, 16.258], [4.85, 0.17, 19.614], [7.412, 5.357, 22.934], [6.162, 8.862, 21.349], [5.004, 7.087, 19.73], [5.366, 3.64, 19.792], [8.558, 3.607, 23.356], [1.026, 1.937, 19.242], [3.54, 2.76, 10.554], [2.167, 0.041, 18.642], [2.612, 3.494, 14.17], [6.361, 6.11, 10.963], [4.486, 0.921, 13.929], [3.434, 3.712, 16.578], [1.198, 5.844, 13.974], [0.401, 6.856, 11.698], [2.034, 0.094, 14.055], [0.334, 0.785, 12.15], [0.938, 0.394, 15.818], [4.812, 8.796, 17.853], [8.485, 3.698, 15.502], [8.157, 0.303, 16.237], [0.36, 8.735, 13.156], [0.566, 3.672, 14.156], [7.268, 8.797, 14.729], [5.083, 5.306, 12.394], [6.164, 7.087, 16.357], [7.842, 5.043, 18.102], [10.393, 1.689, 17.559], [2.393, 9.8, 11.712], [6.816, 3.822, 13.996], [1.017, 6.964, 16.04]]}, "run_times": ["melt and quench of 2 cells with the learned potential PET-MAD, 64 runs (168 atoms): 4,283 to 6,099 s each on 4 vCPUs (AMD EPYC).", "r²SCAN relaxation, 128 runs (168 atoms): 510 to 3,477 s each on 16 vCPUs (AMD EPYC, Intel Xeon).", "HSE06 single point, 4 runs (168 atoms): 760 to 1,526 s each on 16 vCPUs (AMD EPYC, Intel Xeon)."]}